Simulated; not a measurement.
{"formula": "Na3Rh(NO2)6", "space_group": "R-3m", "property": "refractive index and optical absorption", "method": {"name": "r²SCAN by independent particles, moved to HSE06's gap, without excitons, local fields, phonons or spin–orbit coupling", "program": "dft", "known_error": "In our tests on 54 crystals with direct gaps over 1.2 eV, it missed the refractive index measured below the gap by 3% on average, while Abbe numbers were about a quarter too high, and absorption near the edge was often only half the measured."}, "notes": ["If this gap lies between the filled and the empty d levels of Rh, excitations within that shell can absorb light far below it.", "The onsets share the error of HSE06's gap. In our tests on 13 compounds of Ru, Rh or Os without moments, to which it gave under 2.3 eV, HSE06's gap was always wider than the measured one, by 0.35 eV on average.", "Coordinates of k are in the reciprocal axes of the conventional cell.", "The remaining notes are on the crystal's structure and ground state.", "In our tests on compounds of Rh, Ir, Pd, Pt or Au with oxygen or a halogen, the gap in r²SCAN was typically 30 to 50% narrower than HSE06's, which may itself be too wide."], "values": {"refractive_index_at_long_wavelengths": 1.82, "electronic_permittivity": 3.32, "refractive_index_at_589_nm": 1.88, "refractive_index_at_589_nm_by_polarisation": {"across c": 1.79, "along c": 2.04}, "birefringence_at_long_wavelengths": 0.233, "birefringence_at_589_nm": 0.249, "abbe_number": 20, "onset_of_direct_absorption_at_1_per_μm_eV": 4.45, "onset_above_band_gap_eV": 0.03, "onset_of_direct_absorption_at_10_per_μm_eV": 4.75, "direct_absorption_at_589_nm_per_μm": 0, "efficiency_of_an_ideal_solar_cell_0.5_μm_thick_by_direct_absorption_percent": 0.0}, "structure": {"cell": {"a": 7.945, "c": 14.718}, "sites": [["Na", "3a", 0, 0, 0], ["Na", "6c", 0, 0, 0.2328], ["Rh", "3b", 0, 0, 0.5], ["N", "18h", 0.1259, 0.8741, 0.5773], ["O", "18h", 0.1244, 0.8756, 0.6607], ["O", "18h", 0.1283, 0.8717, 0.1291]], "relaxed_in": "r²SCAN", "starting_structure": "a measured one from the Crystallography Open Database"}, "ground_state": {"method": "r²SCAN", "program": "dft", "energy_above_hull_meV_per_atom": 65, "magnetic_order": "none"}, "notes_on_the_results": {"notes": ["Every transition is moved up by 1.41 eV, which makes the least direct gap 4.43 eV, as in HSE06. That is also its band gap, to within 0.02 eV.", "The transition across r²SCAN's least direct gap, at the zone-boundary point k = (0, 0, 1.5), is forbidden or nearly so: its Kane energy 2|p|²/m is under 0.01 eV. The first transition at that point whose mean Kane energy is 1 eV or more lies 0.29 eV higher.", "The polarisations' onsets lie close together: their spread, from where one reaches 1 per μm to where all do, is 0.05 eV.", "Up to 11 eV, the mean ε₂, smoothed, has peaks of 7.8 at 5.5 eV, 5.2 at 6.2 eV and 5.6 at 6.8 eV."]}, "run_times": {"this_property": ["HSE06 single point with band energies (22 atoms, 3×3×3 k-mesh, bands at 6 k-points): 23 s on 16 vCPUs (AMD EPYC).", "r²SCAN single point with independent-particle optics, 2 runs (22 atoms, 72 k-points): 16 s (1 k-point for the optics, 39 empty bands) and 8.0 min (66 empty bands) on 4 vCPUs (AMD EPYC).", "Together these used 39 vCPU-minutes."]}}